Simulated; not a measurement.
{"formula": "CsPmMgTe3", "space_group": "P2_1/m", "property": "refractive index and optical absorption", "method": {"name": "r²SCAN+rVV10 by independent particles, moved to HSE06's gap, without excitons, local fields, phonons or spin–orbit coupling", "program": "our DFT code", "known_error": "We have no test with 4f electrons held in the core, and in our tests on 54 other crystals with direct gaps over 1.2 eV, it missed the refractive index measured below the gap by 3% on average."}, "notes": ["If p, d or f levels of Te form a band edge, spin–orbit coupling mixes them, which can brighten a weak or forbidden transition, though not one that parity forbids, and can shrink the spread between polarisations. The 4f electrons of Pm are held in the core, so every transition from or to them is missing, and the real crystal can absorb light below these onsets.", "The onsets share the error of HSE06's gap. In our tests on six semiconductors with 4f electrons in the core, HSE06's gap was narrower than the measured one, mostly an edge of absorption, by 0.35 eV on average and by up to 0.6.", "The remaining notes are on the crystal's structure and ground state.", "Pm is calculated as trivalent, with its 4f electrons held in the core, so their moment and levels are left out. Its PAW file is pslibrary's, regenerated with an added f projector that was set by agreement with VASP.", "The gap in r²SCAN+rVV10 is typically 20 to 30% too narrow, by our tests.", "With spin–orbit coupling a gap in r²SCAN+rVV10 is usually too narrow, so it needn't be nearer the real one than the gap without.", "The ground state's values with spin–orbit coupling are our DFT code's without it, plus the changes that VASP finds in r²SCAN, since our DFT code can't add it with our PAW files that hold 4f electrons in the core."], "caution": "Some of these results are doubtful; see the notes after them.", "values": {"refractive_index_at_long_wavelengths": 2.37, "electronic_permittivity": 5.62, "refractive_index_at_589_nm": 2.62, "refractive_index_at_589_nm_by_polarisation": {"at 31° from c": 2.46, "at 50° from a": 2.67, "along b": 2.71}, "birefringence_at_long_wavelengths": 0.136, "birefringence_at_589_nm": 0.251, "abbe_number": null, "onset_of_direct_absorption_at_1_per_μm_eV": 2.64, "onset_above_band_gap_eV": 0.34, "onset_of_direct_absorption_at_10_per_μm_eV": 2.87, "direct_absorption_at_589_nm_per_μm": 0, "efficiency_of_an_ideal_solar_cell_0.5_μm_thick_by_direct_absorption_percent": 8.7}, "structure": {"cell": {"a": 10.154, "b": 4.586, "c": 10.888, "beta": 109.33}, "sites": [["Cs", "2e", 0.2173, 0.25, 0.2471], ["Pm", "2e", 0.6725, 0.25, 0.1312], ["Mg", "2e", 0.083, 0.25, 0.6115], ["Te", "2e", 0.1118, 0.25, 0.8707], ["Te", "2e", 0.5245, 0.25, 0.834], ["Te", "2e", 0.7958, 0.25, 0.4566]], "relaxed_in": "r²SCAN+rVV10", "starting_structure": "a calculated one from the Alexandria database"}, "ground_state": {"method": "r²SCAN+rVV10", "program": "our DFT code", "energy_above_hull_meV_per_atom": 13, "magnetic_order_without_4f_moments": "none"}, "notes_on_the_results": {"notes": ["Every transition is moved up by 0.38 eV, which makes the least direct gap 2.30 eV, as in HSE06. That is also its band gap.", "The transition across r²SCAN+rVV10's least direct gap, at Γ, is forbidden or nearly so: its Kane energy 2|p|²/m is under 0.01 eV. The first transition at that point whose mean Kane energy is 1 eV or more lies 0.35 eV higher.", "Direct absorption that is under 1 per μm, but can still matter in a thick piece, begins at the least direct gap of 2.30 eV.", "Some polarisation reaches 1 per μm at 2.62 eV, and at 3.03 eV all of them do, a spread of 0.41 eV. The first polarisation lies along b and the last nearly perpendicular to the ab plane, 90° apart.", "Up to 9 eV, the mean ε₂, smoothed by 0.1 eV, has peaks of 7.5 at 3.3 eV and 10 at 5.5 eV.", "The mean index rises by 0.3162 from 656 to 486 nm, for an Abbe number of 5.1, which doesn't count, since the crystal absorbs at or near those wavelengths.", "Sunlight (AM1.5G) offers 9.0 mA/cm² above the band gap of 2.30 eV, of which a film 500 nm thick on a mirror, with no reflection at its front, absorbs 4.8. With only the radiative loss of a perfect absorber with that gap, a film's efficiency would be 8.7%.", "Spin–orbit coupling, which is left out, narrows the least direct gap by an estimated 0.27 eV, and may move the onsets by as much. The absorption at 589 nm could then be much stronger.", "The remaining notes are on the crystal's structure and ground state.", "The ground state's band edges weren't searched for again with spin–orbit coupling, so its gap with that may be too wide."]}, "run_times": {"this_property": ["Our DFT code, HSE06 single point with band energies (12 atoms, 30 k-points, bands at 6 k-points): 3.6 min on 32 vCPUs (Intel Xeon).", "Our DFT code, r²SCAN+rVV10 single point with independent-particle optics (12 atoms, 36 k-points, 18-point k-mesh for the optics, 168 bands, k·p interpolation between the k-points): 4.9 min on 4 vCPUs (Intel Xeon).", "Our DFT code, r²SCAN+rVV10 single point with independent-particle optics (12 atoms, 36 k-points, 1 k-point for the optics, 37 empty bands): 2.0 min on 4 vCPUs (Intel Xeon).", "Together these used 2.4 vCPU-hours."]}}